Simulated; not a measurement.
{"series": "Er on In's site in different crystals, at a charge of 0, as a scatterer of heat", "what_changes": "the host, in order of its own conductivity", "about": "These values are gathered from the members' own records, and the series may have further members that aren't given here. A pair of members is compared in the methods that have both. The methods disagree on it if two put it in opposite orders, each by more than any stated margin, and it's otherwise too close to tell if one is within that margin. Signs are counted likewise. A percentage is null where the mean size is within the margin. Agreement between methods doesn't show that they're right.", "quantities": [{"quantity": "the thermal resistivity that 1e20 defects per cm³ add at 300 K, in m K/kW", "methods_and_checks": ["Each value is from VASP's force constants in that method, our T-matrix for one defect, and phono3py's Boltzmann equation, with our own sum over the three lowest branches. HSE06 and PBEsol take part of their force constants from r²SCAN, so the three aren't independent. Scattering by free carriers is left out, and for dopants that give them the measured added resistivity is typically four times r²SCAN's. For other impurities r²SCAN's is typically off by a factor of 1.6, either way. Both missed our pass mark of 1.5. Defects nearly always lower the conductivity, so the tally of signs says little here."], "members": [{"member": "In2O3", "note": "It's at 24d (0.2838, 0, 0.25).", "r²SCAN": 3.49, "HSE06": 3.29, "PBEsol": 3.71}, {"member": "ordered InGaZnO4", "r²SCAN": 4.13, "HSE06": 4.21, "PBEsol": 4.33}, {"member": "InAs", "r²SCAN": 28.1, "HSE06": 27.5, "PBEsol": 36.4}, {"member": "InP", "r²SCAN": 22.5, "HSE06": 21.3, "PBEsol": 27.7}], "agreement": {"all methods": {"on_each_member's_sign": {"agree": 4, "disagree": 0}, "on_each_pair's_order": {"agree": 6, "disagree": 0}}, "HSE06 against r²SCAN": {"on_each_member's_sign": {"agree": 4, "disagree": 0}, "on_each_pair's_order": {"agree": 6, "disagree": 0}, "mean_difference": -0.48, "mean_absolute_difference_as_percent_of_the_mean_size": 3.6, "mean_absolute_difference_in_changes_between_members_as_percent_of_their_mean_size": 4.6}, "PBEsol against r²SCAN": {"on_each_member's_sign": {"agree": 4, "disagree": 0}, "on_each_pair's_order": {"agree": 6, "disagree": 0}, "mean_difference": 3.48, "mean_absolute_difference_as_percent_of_the_mean_size": 23.9, "mean_absolute_difference_in_changes_between_members_as_percent_of_their_mean_size": 31.8}}}, {"quantity": "the fall in the conductivity, as a mean over directions, at 300 K with 1e20 defects per cm³, in per cent", "methods_and_checks": ["Each value is from VASP's force constants in that method, our T-matrix for one defect, and phono3py's Boltzmann equation, with our own sum over the three lowest branches. HSE06 and PBEsol take part of their force constants from r²SCAN, so the three aren't independent. Scattering by free carriers is left out, and for dopants that give them the measured added resistivity is typically four times r²SCAN's. For other impurities r²SCAN's is typically off by a factor of 1.6, either way. Both missed our pass mark of 1.5. Defects nearly always lower the conductivity, so the tally of signs says little here."], "members": [{"member": "In2O3", "note": "It's at 24d (0.2838, 0, 0.25).", "r²SCAN": 4.3, "HSE06": 3.9, "PBEsol": 4.3}, {"member": "ordered InGaZnO4", "r²SCAN": 9.2, "HSE06": 9.7, "PBEsol": 9.2}, {"member": "InAs", "r²SCAN": 41.6, "HSE06": 43.8, "PBEsol": 44.0}, {"member": "InP", "r²SCAN": 58.8, "HSE06": 59.9, "PBEsol": 59.2}], "agreement": {"margin": 1.0, "all methods": {"on_each_member's_sign": {"agree": 4, "disagree": 0}, "on_each_pair's_order": {"agree": 6, "disagree": 0}}, "HSE06 against r²SCAN": {"on_each_member's_sign": {"agree": 4, "disagree": 0}, "on_each_pair's_order": {"agree": 6, "disagree": 0}, "mean_difference": 0.85, "mean_absolute_difference_as_percent_of_the_mean_size": 3.7, "mean_absolute_difference_in_changes_between_members_as_percent_of_their_mean_size": 4.3}, "PBEsol against r²SCAN": {"on_each_member's_sign": {"agree": 4, "disagree": 0}, "on_each_pair's_order": {"agree": 6, "disagree": 0}, "mean_difference": 0.7, "mean_absolute_difference_as_percent_of_the_mean_size": 2.5, "mean_absolute_difference_in_changes_between_members_as_percent_of_their_mean_size": 3.9}}}, {"quantity": "the guest's mean stiffness against being moved alone, as a change in per cent from that of the atom that it replaces", "methods_and_checks": ["Each value is from VASP's force constants in that method, our T-matrix for one defect, and phono3py's Boltzmann equation, with our own sum over the three lowest branches. HSE06 and PBEsol take part of their force constants from r²SCAN, so the three aren't independent. Scattering by free carriers is left out, and for dopants that give them the measured added resistivity is typically four times r²SCAN's. For other impurities r²SCAN's is typically off by a factor of 1.6, either way. Both missed our pass mark of 1.5."], "members": [{"member": "In2O3", "note": "It's at 24d (0.2838, 0, 0.25).", "r²SCAN": 4.0, "HSE06": 5.0, "PBEsol": 6.0}, {"member": "ordered InGaZnO4", "r²SCAN": -9.0, "HSE06": -9.0, "PBEsol": -7.0}, {"member": "InAs", "r²SCAN": 16.0, "HSE06": 13.0, "PBEsol": 15.0}, {"member": "InP", "r²SCAN": 13.0, "HSE06": 11.0, "PBEsol": 13.0}], "agreement": {"margin": 2.0, "all methods": {"on_each_member's_sign": {"agree": 4, "disagree": 0}, "on_each_pair's_order": {"agree": 5, "disagree": 0, "too_close_to_tell": 1}}, "HSE06 against r²SCAN": {"on_each_member's_sign": {"agree": 4, "disagree": 0}, "on_each_pair's_order": {"agree": 5, "disagree": 0, "too_close_to_tell": 1}, "mean_difference": -1.0, "mean_absolute_difference_as_percent_of_the_mean_size": 14.3, "mean_absolute_difference_in_changes_between_members_as_percent_of_their_mean_size": 16.7}, "PBEsol against r²SCAN": {"on_each_member's_sign": {"agree": 4, "disagree": 0}, "on_each_pair's_order": {"agree": 5, "disagree": 0, "too_close_to_tell": 1}, "mean_difference": 0.75, "mean_absolute_difference_as_percent_of_the_mean_size": 11.9, "mean_absolute_difference_in_changes_between_members_as_percent_of_their_mean_size": 13.1}}}]}